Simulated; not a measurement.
{"material": "GaN with In on 50% of the cation sites, stress-free", "wanted": "its permittivity, stiffness and piezoelectric constants", "series": ["GaN with 24 X on cation sites, in a cell of 48 formula units, stress-free: the element X changes", "GaN with n In on cation sites, in a cell of 48 formula units, stress-free: the number n changes"], "method": "Plane-wave PAW DFT in our DFT code, at 0 K, in a neutral periodic cell of 48 formula units, Ga24In24N48, with a smooth cutoff centred at 570 eV (510 in HSE06). Structures were searched with the learned potential PET-MAD, and relaxed on the forces of r²SCAN+rVV10. The cations are in one fixed quasi-random arrangement. The cell's a and c are relaxed, and it keeps its hexagonal shape. Values in r²SCAN, PBEsol, LDA and HSE06 are each relaxed again in that functional, on its own lattice. Gaps are between the last filled and the first empty level on four k-points that include Γ, after a search for lower electronic states. Optical permittivities and Born charges are by perturbation theory, on k-points that our DFT code refines. The ions' harmonic response, the stiffness and the Berry phases are by finite differences on a shifted 2×2×2 k-mesh, and in HSE06 on those four points.", "definitions": "Permittivities are relative and at fixed strain, stiffnesses are at fixed field, and piezoelectric constants are the proper ones. All are those of one domain, with no part from moving walls, hopping defects or a change of phase. Axis 3 is c, from a cation to the anion that it bonds along c, and the tensors are averaged about it. d33f = e33/C33 and e31f = e31 − e33·C13/C33 are a clamped film's, kt² = e33²/(e33² + ε₀·ε33·C33), and the sound speed is the longitudinal one at open circuit. The effective polar frequency is that at which one vibration with all the Born charges' strength would give the ions' part of the permittivity. The shifts are means along axis 3, for a field or a strain along it, and linearity is tested only there. Coordinations are Hoppe's effective ones.", "known_errors": ["Mean errors of r²SCAN+rVV10 against measurements at room temperature, with marks that were set beforehand: undoped wurtzites' stiffness, 5% on 15 values (mark 10%); undoped wurtzites' piezoelectric constants, 17% on 6 values (mark 20%); undoped wurtzites' static permittivity, 8% on 5 values (mark 15%); d33 in wurtzite alloys other than AlScN, 57% on 4 values (mark 30%), which misses; their gain in d33, 37% on 6 changes with doping (mark 50%); wurtzites' optical permittivity, 12% on 11 values (mark 10%) and 37% on 5 changes with doping (mark 50%), which misses.", "For GaN alone, the sizes were off by these amounts: static permittivity +0 to +1% (2 values); stiffness −2 to +5% (5 values); optical permittivity +1% (1 value).", "Most alloys' measured values are films' or resonators', and laboratories differ by up to about half, so that error may not all be the method's. Strained films, GaN's piezoelectric constants and hosts other than AlN, GaN and ZnO weren't checked against measurements.", "Against denser k-meshes, in three alloys, the semilocal permittivities, stiffnesses and e33 moved by 0.2% at most, and the shears' e by under 2%.", "In 8 polar cells VASP, along our DFT code's patterns of shifts, differed on average by 12.6% in the ions' part of ε33, 1.2% in e33 and 0.3% in C33.", "In 12 nitride alloys, the standard deviation between two or three quasi-random arrangements was 0 to 8% in e33, 1 to 12% in d33f and 0 to 5% in ε33."], "doubts": ["Some of these results are doubtful; see the notes after them."], "phases": {"wurtzite": {"static_permittivity_33": {"r²SCAN+rVV10": 12.58, "r²SCAN": 12.7, "PBEsol": 13.86, "LDA": 13.03, "HSE06": 11.8}, "static_permittivity_11": {"r²SCAN+rVV10": 11.34, "r²SCAN": 11.43, "PBEsol": 12.54, "LDA": 11.82, "HSE06": 10.57}, "optical_permittivity_33": {"r²SCAN+rVV10": 6.87, "r²SCAN": 6.86, "PBEsol": 7.93, "LDA": 7.43, "HSE06": 6.06}, "optical_permittivity_11": {"r²SCAN+rVV10": 6.67, "r²SCAN": 6.66, "PBEsol": 7.72, "LDA": 7.23, "HSE06": 5.88}, "e33_C_per_m2": {"r²SCAN+rVV10": 1.08, "r²SCAN": 1.01, "PBEsol": 1.01, "LDA": 1.07, "HSE06": 1.01}, "e31_C_per_m2": {"r²SCAN+rVV10": -0.54, "r²SCAN": -0.5, "PBEsol": -0.51, "LDA": -0.55, "HSE06": -0.49}, "e15_C_per_m2": {"r²SCAN+rVV10": -0.38, "r²SCAN": -0.35, "PBEsol": -0.36, "LDA": -0.39, "HSE06": -0.34}, "d33_pm_per_V": {"r²SCAN+rVV10": 5.5, "r²SCAN": 5.1, "PBEsol": 5.3, "LDA": 5.3, "HSE06": 4.9}, "d31_pm_per_V": {"r²SCAN+rVV10": -2.7, "r²SCAN": -2.5, "PBEsol": -2.6, "LDA": -2.7, "HSE06": -2.4}, "d15_pm_per_V": {"r²SCAN+rVV10": -5.6, "r²SCAN": -5.0, "PBEsol": -5.4, "LDA": -5.7, "HSE06": -4.7}, "d33f_pm_per_V": {"r²SCAN+rVV10": 3.66, "r²SCAN": 3.45, "PBEsol": 3.55, "LDA": 3.52, "HSE06": 3.34}, "e31f_C_per_m2": {"r²SCAN+rVV10": -0.9, "r²SCAN": -0.83, "PBEsol": -0.84, "LDA": -0.91, "HSE06": -0.81}, "thickness_coupling_kt2_percent": {"r²SCAN+rVV10": 3.4, "r²SCAN": 3.0, "PBEsol": 2.8, "LDA": 3.2, "HSE06": 3.1}, "C33_GPa": {"r²SCAN+rVV10": 296, "r²SCAN": 293, "PBEsol": 284, "LDA": 304, "HSE06": 301}, "C11_GPa": {"r²SCAN+rVV10": 279, "r²SCAN": 276, "PBEsol": 265, "LDA": 282, "HSE06": 286}, "C12_GPa": {"r²SCAN+rVV10": 125, "r²SCAN": 120, "PBEsol": 116, "LDA": 126, "HSE06": 121}, "C13_GPa": {"r²SCAN+rVV10": 100, "r²SCAN": 96, "PBEsol": 93, "LDA": 101, "HSE06": 97}, "C44_GPa": {"r²SCAN+rVV10": 68, "r²SCAN": 69, "PBEsol": 65, "LDA": 68, "HSE06": 73}, "sound_speed_along_c_km_per_s": {"r²SCAN+rVV10": 6.79, "r²SCAN": 6.76, "PBEsol": 6.63, "LDA": 6.79, "HSE06": 6.84}, "gap_eV": {"r²SCAN+rVV10": 0.9, "r²SCAN": 0.9, "PBEsol": 0.53, "LDA": 0.68, "HSE06": 1.68}, "lattice_constants_A": {"r²SCAN+rVV10": [3.356, 5.433], "r²SCAN": [3.365, 5.447], "PBEsol": [3.359, 5.443], "LDA": [3.327, 5.396], "HSE06": [3.361, 5.433]}, "what_explains_them_in_r²SCAN+rVV10": {"c_over_a": 1.619, "mean_u": 0.3784, "least_and_most_buckling_of_a_column_A": [0.56, 0.78], "volume_per_cation_site_A3": 26.5, "density_g_per_cm3": 6.659, "by_element": {"Ga": {"coordination": 4.0, "bond_A": 1.967, "bader_charge_e": 1.65, "born_charge_11_33_e": [2.72, 2.85], "shift_against_N_pm_per_MV_per_cm": 0.25, "shift_against_N_pm_per_percent_of_strain": 0.71}, "In": {"coordination": 4.0, "bond_A": 2.138, "bader_charge_e": 1.56, "born_charge_11_33_e": [2.81, 2.98], "shift_against_N_pm_per_MV_per_cm": 0.32, "shift_against_N_pm_per_percent_of_strain": 1.44}, "N": {"coordination": 3.8, "bond_A": 2.033, "bader_charge_e": -1.61, "born_charge_11_33_e": [-2.77, -2.91]}}, "largest_shear_stress_that_the_held_shape_leaves_GPa": 0.3, "effective_polar_frequency_11_33_per_cm": [502, 478], "ions'_part_of_the_permittivity_33": {"linear": 5.71, "between fields of ±1 MV/cm": 5.71}, "with_the_ions_clamped": {"e33_C_per_m2": -0.84, "C33_GPa": 377}, "ions'_part_of_e33_C_per_m2": {"linear": 1.92, "between strains of ±0.5%": 1.92}}}}, "changes": {"from": "GaN, stress-free", "the wurtzite phase's static permittivity along c": {"r²SCAN+rVV10": 2.04, "r²SCAN": 2.07, "PBEsol": 2.67, "LDA": 2.33, "HSE06": 1.52, "methods_agree_on_the_sign": "yes"}, "the wurtzite phase's e33, in C/m²": {"r²SCAN+rVV10": 0.29, "r²SCAN": 0.28, "PBEsol": 0.26, "LDA": 0.26, "HSE06": 0.24, "methods_agree_on_the_sign": "yes"}, "the wurtzite phase's d33 with its plane clamped, in pm/V": {"r²SCAN+rVV10": 1.7, "r²SCAN": 1.63, "PBEsol": 1.59, "LDA": 1.54, "HSE06": 1.42, "methods_agree_on_the_sign": "yes"}, "the wurtzite phase's thickness coupling kt², in %": {"r²SCAN+rVV10": 1.8, "r²SCAN": 1.6, "PBEsol": 1.3, "LDA": 1.5, "HSE06": 1.5, "methods_agree_on_the_sign": "yes"}, "the wurtzite phase's C33, in GPa": {"r²SCAN+rVV10": -108, "r²SCAN": -106, "PBEsol": -98, "LDA": -105, "HSE06": -100, "methods_agree_on_the_sign": "yes"}}, "r²SCAN+rVV10_structure_of_the_wurtzite_phase": {"cell_A": [[10.069, 0.0, 0.0], [0.0, 11.627, 0.0], [0.0, 0.0, 10.866]], "fractional_positions": {"Ga": "0.9945 0.0075 0.0001; 0.1620 0.2449 0.9950; 0.9929 0.0075 0.5016; 0.1569 0.2515 0.5039; 0.9948 0.1722 0.7491; 0.1575 0.4113 0.7477; 0.9952 0.6654 0.2583; 0.9920 0.4951 0.5070; 0.9941 0.6583 0.7445; 0.3349 0.1742 0.2547; 0.5048 0.4143 0.2533; 0.5083 0.2517 0.4971; 0.5074 0.9224 0.2554; 0.5069 0.9195 0.7481; 0.8337 0.2504 0.9870; 0.6724 0.0032 0.5012; 0.8340 0.2504 0.5094; 0.6709 0.1666 0.7420; 0.8319 0.4150 0.7467; 0.6687 0.4959 0.9957; 0.8341 0.9137 0.2576; 0.6753 0.4971 0.5037; 0.8345 0.7444 0.5009; 0.6762 0.6624 0.7485", "In": "0.9974 0.1668 0.2484; 0.1630 0.4124 0.2520; 0.9939 0.4934 0.9933; 0.1565 0.7515 0.0022; 0.1624 0.9222 0.2487; 0.1547 0.7510 0.4992; 0.1608 0.9208 0.7518; 0.3362 0.0050 0.0058; 0.5049 0.2516 0.0027; 0.3366 0.0085 0.4948; 0.3328 0.1693 0.7436; 0.5072 0.4157 0.7456; 0.3309 0.4919 0.0011; 0.5066 0.7498 0.9946; 0.3352 0.6679 0.2517; 0.3328 0.4902 0.4983; 0.5111 0.7542 0.5060; 0.3317 0.6659 0.7486; 0.6744 0.0029 0.0004; 0.6695 0.1649 0.2550; 0.8285 0.4175 0.2529; 0.8373 0.7495 0.0020; 0.6675 0.6666 0.2518; 0.8335 0.9154 0.7412", "N": "0.9824 0.9960 0.1808; 0.1763 0.2411 0.1771; 0.9944 0.1695 0.4475; 0.1473 0.4103 0.4484; 0.9972 0.0177 0.6801; 0.1518 0.2532 0.6841; 0.9977 0.1680 0.9345; 0.1625 0.4002 0.9292; 0.9973 0.5117 0.1898; 0.1523 0.7445 0.2004; 0.9853 0.6540 0.4387; 0.1515 0.9288 0.4457; 0.9962 0.4952 0.6902; 0.1492 0.7449 0.6950; 0.9977 0.6610 0.9211; 0.1542 0.9284 0.9502; 0.3484 0.0103 0.2061; 0.4934 0.2543 0.2005; 0.3310 0.1885 0.4384; 0.5193 0.4124 0.4370; 0.3450 0.9912 0.6911; 0.5137 0.2441 0.6764; 0.3248 0.1757 0.9389; 0.5116 0.4222 0.9392; 0.3451 0.4916 0.2002; 0.5011 0.7670 0.1929; 0.3352 0.6681 0.4489; 0.5164 0.9263 0.4341; 0.3196 0.4885 0.6951; 0.5174 0.7540 0.7037; 0.3297 0.6660 0.9451; 0.5037 0.9211 0.9263; 0.6722 0.9889 0.1978; 0.8315 0.2521 0.1675; 0.6737 0.1671 0.4522; 0.8330 0.4109 0.4519; 0.6592 0.0060 0.6821; 0.8326 0.2521 0.6904; 0.6774 0.1716 0.9236; 0.8198 0.4086 0.9281; 0.6543 0.4959 0.1774; 0.8446 0.7549 0.2000; 0.6798 0.6568 0.4475; 0.8346 0.9148 0.4441; 0.6803 0.5049 0.6831; 0.8354 0.7384 0.6821; 0.6736 0.6525 0.9301; 0.8475 0.9208 0.9362"}}, "notes_on_the_results": {"doubts": ["In PBEsol the wurtzite phase's gap is under 0.6 eV, where a functional's error in the gap can weigh heavily on the responses."]}, "run_times": ["one phase's search with PET-MAD, and its r²SCAN+rVV10 relaxations in our DFT code (96 atoms): 119 s on 4 vCPUs (AMD EPYC).", "one phase's search with PET-MAD, and its r²SCAN+rVV10 relaxations in our DFT code (96 atoms): 120 s on 8 vCPUs (AMD EPYC).", "r²SCAN+rVV10 relaxations and responses to fields and strains, for 1 phase, in our DFT code (96 atoms): 126 s on one H100.", "the phases relaxed again in r²SCAN, in our DFT code, with steps from PET-MAD (96 atoms): 73 s on 4 vCPUs (AMD EPYC).", "r²SCAN relaxations and responses to fields and strains, for 1 phase, in our DFT code (96 atoms): 84 s on one H200.", "the phases relaxed again in PBEsol, in our DFT code, with steps from PET-MAD (96 atoms): 58 s on 4 vCPUs (AMD EPYC).", "PBEsol relaxations and responses to fields and strains, for 1 phase, in our DFT code (96 atoms): 69 s on one H200.", "the phases relaxed again in LDA, in our DFT code, with steps from PET-MAD (96 atoms): 70 s on 4 vCPUs (AMD EPYC).", "LDA relaxations and responses to fields and strains, for 1 phase, in our DFT code (96 atoms): 80 s on one H200.", "HSE06 relaxations and responses to fields and strains, for 1 phase, in our DFT code (96 atoms): 209 s on one H200."]}